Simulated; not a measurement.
{"series": "Al0.67Sc0.33N with n Si on cation sites and n C on anion sites, in a cell of 48 formula units, stress-free", "what_changes": "the number n", "about": "These values are gathered from the members' own records, and the series may have further members that aren't given here. A pair of members is compared in the methods that have both. The methods disagree on it if two put it in opposite orders, each by more than any stated margin, and it's otherwise too close to tell if one is within that margin. Signs are counted likewise. A percentage is null where the mean size is within the margin. Agreement between methods doesn't show that they're right.", "quantities": [{"quantity": "the rock salt phase's energy over the wurtzite phase's, in meV per formula unit", "methods_and_checks": ["DFT, from structures that the learned potential PET-MAD proposed. Each semilocal functional has its own relaxations, and any other method is a single point on those of r²SCAN+rVV10. Rock salt's cations are always quasi-random. The nearest checks against measurements follow, for r²SCAN+rVV10. The dopant's share past which rock salt is lower than wurtzite, against where it first appears in films: 33% off on 4 values (mark 25%). This missed our marks. It's 49% against 35 to 40% in AlScN, 37% against 58% in ZnMgO, and 19% against 30% in AlCrN."], "members": [{"member": "n = 0 (Al32Sc16N48)", "r²SCAN+rVV10": 101.9, "r²SCAN": 147.4, "PBEsol": 26.4, "LDA": 3.3, "HSE06": 109.0}, {"member": "n = 1 (Al31Sc16SiCN47)", "r²SCAN+rVV10": 128.8, "r²SCAN": 173.9, "PBEsol": 49.3, "LDA": 27.1, "HSE06": 135.5}, {"member": "n = 2 (Al30Sc16Si2C2N46)", "r²SCAN+rVV10": 157.2, "r²SCAN": 202.1, "PBEsol": 74.0, "LDA": 52.4, "HSE06": 164.3}, {"member": "n = 4 (Al28Sc16Si4C4N44)", "r²SCAN+rVV10": 198.8, "r²SCAN": 240.9, "PBEsol": 116.1, "LDA": 97.4, "HSE06": 204.1}], "agreement": {"margin": 2.0, "all methods": {"on_each_member's_sign": {"agree": 4, "disagree": 0}, "on_each_pair's_order": {"agree": 6, "disagree": 0}}, "r²SCAN against r²SCAN+rVV10": {"on_each_member's_sign": {"agree": 4, "disagree": 0}, "on_each_pair's_order": {"agree": 6, "disagree": 0}, "mean_difference": 44.4, "mean_absolute_difference_as_percent_of_the_mean_size": 30.3, "mean_absolute_difference_in_changes_between_members_as_percent_of_their_mean_size": 3.3}, "PBEsol against r²SCAN+rVV10": {"on_each_member's_sign": {"agree": 4, "disagree": 0}, "on_each_pair's_order": {"agree": 6, "disagree": 0}, "mean_difference": -80.2, "mean_absolute_difference_as_percent_of_the_mean_size": 54.7, "mean_absolute_difference_in_changes_between_members_as_percent_of_their_mean_size": 8.2}, "LDA against r²SCAN+rVV10": {"on_each_member's_sign": {"agree": 4, "disagree": 0}, "on_each_pair's_order": {"agree": 6, "disagree": 0}, "mean_difference": -102.0, "mean_absolute_difference_as_percent_of_the_mean_size": 69.3, "mean_absolute_difference_in_changes_between_members_as_percent_of_their_mean_size": 5.9}, "HSE06 against r²SCAN+rVV10": {"on_each_member's_sign": {"agree": 4, "disagree": 0}, "on_each_pair's_order": {"agree": 6, "disagree": 0}, "mean_difference": 6.55, "mean_absolute_difference_as_percent_of_the_mean_size": 4.5, "mean_absolute_difference_in_changes_between_members_as_percent_of_their_mean_size": 1.8}}}, {"quantity": "the wurtzite phase's gap, in eV", "methods_and_checks": ["DFT, from structures that the learned potential PET-MAD proposed. Each semilocal functional has its own relaxations, and any other method is a single point on those of r²SCAN+rVV10. The gap counts a defect's level. The nearest checks against measurements follow. The HSE06 gap, against AlScN, AlBN, AlYN and ZnMgO films: 12% off on 13 values (mark 10%); the changes are 39% off; 7 of 8 go the right way. This missed our marks."], "members": [{"member": "n = 0 (Al32Sc16N48)", "r²SCAN+rVV10": 3.7, "r²SCAN": 3.75, "PBEsol": 3.19, "LDA": 3.14, "HSE06": 4.58}, {"member": "n = 1 (Al31Sc16SiCN47)", "r²SCAN+rVV10": 2.88, "r²SCAN": 2.91, "PBEsol": 2.46, "LDA": 2.41, "HSE06": 3.68}, {"member": "n = 2 (Al30Sc16Si2C2N46)", "r²SCAN+rVV10": 2.53, "r²SCAN": 2.56, "PBEsol": 2.12, "LDA": 2.05, "HSE06": 3.34}, {"member": "n = 4 (Al28Sc16Si4C4N44)", "r²SCAN+rVV10": 2.3, "r²SCAN": 2.32, "PBEsol": 1.93, "LDA": 1.88, "HSE06": 3.09}], "agreement": {"margin": 0.03, "all methods": {"on_each_member's_sign": {"agree": 4, "disagree": 0}, "on_each_pair's_order": {"agree": 6, "disagree": 0}}, "r²SCAN against r²SCAN+rVV10": {"on_each_member's_sign": {"agree": 4, "disagree": 0}, "on_each_pair's_order": {"agree": 6, "disagree": 0}, "mean_difference": 0.0325, "mean_absolute_difference_as_percent_of_the_mean_size": 1.1, "mean_absolute_difference_in_changes_between_members_as_percent_of_their_mean_size": 2.0}, "PBEsol against r²SCAN+rVV10": {"on_each_member's_sign": {"agree": 4, "disagree": 0}, "on_each_pair's_order": {"agree": 6, "disagree": 0}, "mean_difference": -0.427, "mean_absolute_difference_as_percent_of_the_mean_size": 15.0, "mean_absolute_difference_in_changes_between_members_as_percent_of_their_mean_size": 9.5}, "LDA against r²SCAN+rVV10": {"on_each_member's_sign": {"agree": 4, "disagree": 0}, "on_each_pair's_order": {"agree": 6, "disagree": 0}, "mean_difference": -0.482, "mean_absolute_difference_as_percent_of_the_mean_size": 16.9, "mean_absolute_difference_in_changes_between_members_as_percent_of_their_mean_size": 9.5}, "HSE06 against r²SCAN+rVV10": {"on_each_member's_sign": {"agree": 4, "disagree": 0}, "on_each_pair's_order": {"agree": 6, "disagree": 0}, "mean_difference": 0.82, "mean_absolute_difference_as_percent_of_the_mean_size": 28.7, "mean_absolute_difference_in_changes_between_members_as_percent_of_their_mean_size": 6.2}}}, {"quantity": "the barrier to uniform reversal by the layered hexagonal structure, in meV per formula unit", "methods_and_checks": ["DFT, from structures that the learned potential PET-MAD proposed. Each semilocal functional has its own relaxations, and any other method is a single point on those of r²SCAN+rVV10. A barrier is its top over the starting state, so it leaves out the larger climb from any lower structure on the way. Barriers have no measured values. The nearest checks against measurements follow, for r²SCAN+rVV10. The steepest slope of a uniform reversal's energy against its polarisation, in stress-free cells, against alloy films' coercive fields: 4.0 times as large on 9 values (mark 50%). This missed our marks. In clamped AlScN it's 6 times. Films switch by nuclei and moving walls. That slope's relative changes, against those of coercive fields: the changes are 39% off; 12 of 14 go the right way. This met our marks."], "members": [{"member": "n = 0 (Al32Sc16N48)", "r²SCAN+rVV10": 81.8, "r²SCAN": 91.2, "PBEsol": 52.7, "LDA": 46.0, "HSE06": 80.3}, {"member": "n = 1 (Al31Sc16SiCN47)", "r²SCAN+rVV10": 93.8, "r²SCAN": 103.5, "PBEsol": 61.8, "LDA": 55.0, "HSE06": 92.3}, {"member": "n = 2 (Al30Sc16Si2C2N46)", "r²SCAN+rVV10": 112.6, "r²SCAN": 122.5, "PBEsol": 77.0, "LDA": 70.1, "HSE06": 111.2}, {"member": "n = 4 (Al28Sc16Si4C4N44)", "r²SCAN+rVV10": 147.3, "r²SCAN": 156.1, "PBEsol": 109.8, "LDA": 104.5, "HSE06": 145.9}], "agreement": {"margin": 2.0, "all methods": {"on_each_member's_sign": {"agree": 4, "disagree": 0}, "on_each_pair's_order": {"agree": 6, "disagree": 0}}, "r²SCAN against r²SCAN+rVV10": {"on_each_member's_sign": {"agree": 4, "disagree": 0}, "on_each_pair's_order": {"agree": 6, "disagree": 0}, "mean_difference": 9.45, "mean_absolute_difference_as_percent_of_the_mean_size": 8.7, "mean_absolute_difference_in_changes_between_members_as_percent_of_their_mean_size": 1.7}, "PBEsol against r²SCAN+rVV10": {"on_each_member's_sign": {"agree": 4, "disagree": 0}, "on_each_pair's_order": {"agree": 6, "disagree": 0}, "mean_difference": -33.5, "mean_absolute_difference_as_percent_of_the_mean_size": 30.8, "mean_absolute_difference_in_changes_between_members_as_percent_of_their_mean_size": 13.4}, "LDA against r²SCAN+rVV10": {"on_each_member's_sign": {"agree": 4, "disagree": 0}, "on_each_pair's_order": {"agree": 6, "disagree": 0}, "mean_difference": -40.0, "mean_absolute_difference_as_percent_of_the_mean_size": 36.7, "mean_absolute_difference_in_changes_between_members_as_percent_of_their_mean_size": 11.5}, "HSE06 against r²SCAN+rVV10": {"on_each_member's_sign": {"agree": 4, "disagree": 0}, "on_each_pair's_order": {"agree": 6, "disagree": 0}, "mean_difference": -1.45, "mean_absolute_difference_as_percent_of_the_mean_size": 1.3, "mean_absolute_difference_in_changes_between_members_as_percent_of_their_mean_size": 0.2}}}, {"quantity": "the barrier on the lowest free path found, in meV per formula unit", "methods_and_checks": ["DFT, from structures that the learned potential PET-MAD proposed. Each semilocal functional has its own relaxations, and any other method is a single point on those of r²SCAN+rVV10. A barrier is its top over the starting state, so it leaves out the larger climb from any lower structure on the way. On a free path the rows of atoms needn't reverse in step, so its barrier depends on the cell's size. The main method is r²SCAN+rVV10. The other methods have only the saddle that is highest in the main one. Barriers have no measured values. The nearest checks against measurements follow, for r²SCAN+rVV10. The steepest slope of a uniform reversal's energy against its polarisation, in stress-free cells, against alloy films' coercive fields: 4.0 times as large on 9 values (mark 50%). This missed our marks. In clamped AlScN it's 6 times. Films switch by nuclei and moving walls. That slope's relative changes, against those of coercive fields: the changes are 39% off; 12 of 14 go the right way. This met our marks."], "members": [{"member": "n = 0 (Al32Sc16N48)", "r²SCAN+rVV10": 60.0, "r²SCAN": 58.1, "PBEsol": 56.9, "HSE06": 56.9}, {"member": "n = 1 (Al31Sc16SiCN47)", "r²SCAN+rVV10": 58.7, "r²SCAN": 56.1, "PBEsol": 56.3, "LDA": 57.5, "HSE06": 54.5}, {"member": "n = 2 (Al30Sc16Si2C2N46)", "r²SCAN+rVV10": 66.9, "r²SCAN": 64.7, "PBEsol": 61.9, "LDA": 62.8, "HSE06": 63.1}, {"member": "n = 4 (Al28Sc16Si4C4N44)", "r²SCAN+rVV10": 63.9, "r²SCAN": 62.0, "PBEsol": 61.7, "LDA": 63.2, "HSE06": 62.3}]}, {"quantity": "the polarisation that reverses by the layered hexagonal structure, in μC/cm²", "methods_and_checks": ["DFT, from structures that the learned potential PET-MAD proposed. Each semilocal functional has its own relaxations, and any other method is a single point on those of r²SCAN+rVV10. The nearest checks against measurements follow, for r²SCAN+rVV10. The polarisation, against the remanent one of AlScN, AlBN, AlYN, AlGdN, GaScN and ZnMgO films: 7% off on 15 values (mark 10%); the changes are 37% off; 6 of 6 go the right way. This met our marks."], "members": [{"member": "n = 0 (Al32Sc16N48)", "r²SCAN+rVV10": 110.5, "r²SCAN": 111.3, "PBEsol": 108.4, "LDA": 108.6}, {"member": "n = 1 (Al31Sc16SiCN47)", "r²SCAN+rVV10": 109.7, "r²SCAN": 110.5, "PBEsol": 107.7, "LDA": 107.9}, {"member": "n = 2 (Al30Sc16Si2C2N46)", "r²SCAN+rVV10": 108.9, "r²SCAN": 109.7, "PBEsol": 106.7, "LDA": 106.9}, {"member": "n = 4 (Al28Sc16Si4C4N44)", "r²SCAN+rVV10": 109.8, "r²SCAN": 110.7, "PBEsol": 107.6, "LDA": 107.9}], "agreement": {"margin": 0.3, "all methods": {"on_each_member's_sign": {"agree": 4, "disagree": 0}, "on_each_pair's_order": {"agree": 5, "disagree": 0, "too_close_to_tell": 1}}, "r²SCAN against r²SCAN+rVV10": {"on_each_member's_sign": {"agree": 4, "disagree": 0}, "on_each_pair's_order": {"agree": 5, "disagree": 0, "too_close_to_tell": 1}, "mean_difference": 0.825, "mean_absolute_difference_as_percent_of_the_mean_size": 0.8, "mean_absolute_difference_in_changes_between_members_as_percent_of_their_mean_size": 6.1}, "PBEsol against r²SCAN+rVV10": {"on_each_member's_sign": {"agree": 4, "disagree": 0}, "on_each_pair's_order": {"agree": 5, "disagree": 0, "too_close_to_tell": 1}, "mean_difference": -2.12, "mean_absolute_difference_as_percent_of_the_mean_size": 1.9, "mean_absolute_difference_in_changes_between_members_as_percent_of_their_mean_size": 14.3}, "LDA against r²SCAN+rVV10": {"on_each_member's_sign": {"agree": 4, "disagree": 0}, "on_each_pair's_order": {"agree": 5, "disagree": 0, "too_close_to_tell": 1}, "mean_difference": -1.9, "mean_absolute_difference_as_percent_of_the_mean_size": 1.7, "mean_absolute_difference_in_changes_between_members_as_percent_of_their_mean_size": 12.2}}}]}